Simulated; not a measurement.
{"material": "amorphous SiO₂/largely crystalline HfO₂ with an oxide layer of 50% Tm and 50% Y", "family": "dipole layers between amorphous silica and largely crystalline hafnia", "design": {"dopant": "Y", "codopant": "Tm", "share": 50}, "added_cations_1e14_per_cm2": {"Tm": 3.63, "Y": 3.63}, "method": "Learned potentials made this structure. NEP89 quenched the two films, and PET-MAD relaxed them, and then, with every mass set to 25 u, melted the middle of the stack at 5000 K, held it at 3200 K for 4.5 ps, cooled it to 1400 K in 9 ps and then to 100 K, and relaxed it. r²SCAN in our DFT code at 500 eV (PAW, Γ point, dipole correction) then relaxed it for up to 12 steps, towards 0.12 eV/Å. Atoms tagged 0 stayed where the potentials put them, and those tagged 2 moved as one body. The undoped stacks' and crystalline oxides' values were calculated beforehand in our DFT code, with the same PAW files. A threshold shift is the vacuum step of a blank, which is the same stack with a layer of HfO₂, less this stack's. The learned potential is poor for open 4f shells, so it melted Lu in place of Tm, and only the DFT relaxation tells the two apart. There Tm is trivalent, with its 4f electrons held in the core, so their levels are left out of the gap.", "check_against_measurements": "This method missed its check: for six elements, differences between mean shifts were 0.32 V off, where 0.25 was allowed and predicting no change gives 0.44. That supports a large change's direction, and not its size. The other quantities are unchecked. No measured shift was compared for Tm. Measured with Y alone, in other stacks: −0.14 V for 0.1 nm of its oxide, and −0.22 V for 0.7 nm (Zheng et al., IEEE Transactions on Electron Devices, 2022).", "limits": "There is no silicon channel, gate metal or fixed charge, and the layer was put at the interface by hand. The potentials have no explicit long-range electrostatics. PET-MAD's energies favour large dipoles more than r²SCAN's do, so it probably exaggerates differences between layers. The slab's free faces can set its gap. The melt's height is fixed by an assumed volume for each oxide, which the added thickness mostly repeats.", "note": "This is one small glass. Its step scatters from glass to glass by 0.6 to 1.2 V, depending on the layer, so only the mean of many is a prediction. A state's shares are as our DFT code divides it among the atoms, and another division would give other shares.", "caution": "Some of these results are doubtful; see the notes after them.", "zero_of_the_shifts": "The blank only adds HfO₂ to HfO₂, which should shift nothing, yet its vacuum step lies 0.26 ± 0.05 V from that of the stack with no layer, for an unknown cause. So the zero of these shifts is unsure by about that much, and those from the blank were mostly more negative than the measured ones.", "threshold_shift_of_all_cells_V": {"mean": -0.305, "standard_error": 0.077, "cells": 127, "mean_from_the_stack_with_no_layer": -0.043}, "r2SCAN": {"vacuum_step_hafnia_less_silica_eV": -1.634, "slab_gap_eV": 3.833, "highest_filled_state_shares": {"Si": 0.01, "O": 0.94, "Hf": 0.01, "Tm": 0.03, "Y": 0.01}, "lowest_empty_state_shares": {"Si": 0.0, "O": 0.39, "Hf": 0.61, "Tm": 0.0, "Y": 0.0}, "threshold_shift_V": 0.673, "largest_force_left_eV_per_angstrom": 0.098, "dopants": {"Tm": {"effective_coordination_number": 5.07, "oxygen_bond_angstrom": 2.21, "share_of_its_oxygens_on_Si": 0.4, "share_of_its_oxygens_on_Hf": 0.53}, "Y": {"effective_coordination_number": 5.63, "oxygen_bond_angstrom": 2.29, "share_of_its_oxygens_on_Si": 0.26, "share_of_its_oxygens_on_Hf": 0.78}}, "Si_O_Si_bridges": 43, "oxygens_on_one_Si": 10, "O_O_bonds": 0}, "structure_from_the_learned_potentials": {"cell_angstrom": [10.5, 10.5, 29.0], "elements": "Si O Si O O Si Si O Si O O O O Si O Si O O O O Si O Si O O Si Si Si O O O O Si O O Si O O O Si O O O Si O Si O O O O O O O Si Si O O O O O O O Si Si Si O Si O O Si O O Hf Hf Hf Hf Hf O O O Hf Hf O Hf Hf O O O O O O Hf O O O O O O Hf Hf O Hf O O O O O O Hf O O O Hf O Hf O Hf Hf O O O O O Hf O Hf O O O O O Hf Hf O Hf Hf O O O O O O O O Tm O O O O Tm O Tm Y O O O Tm O Y O O Y O Y", "tags": "11110010100100000000010111100001010100101010001010110011000111111111001122212222211122112112121211111212111212122212112122121212122112212111212211111111111111111111", "positions_angstrom": [[6.948, 4.746, 9.023], [3.975, 9.22, 11.761], [9.917, 0.892, 13.739], [0.04, 10.063, 14.425], [0.617, 8.298, 5.687], [5.634, 7.336, 8.368], [8.324, 1.728, 15.969], [6.863, 6.361, 8.818], [1.23, 7.194, 11.166], [8.092, 10.269, 7.764], [0.619, 5.64, 5.823], [5.103, 7.951, 9.757], [3.835, 1.949, 5.197], [0.667, 4.243, 6.653], [4.625, 6.351, 7.542], [8.202, 0.136, 6.169], [4.425, 3.103, 7.439], [7.179, 9.641, 5.357], [0.771, 4.534, 8.252], [8.822, 2.155, 8.398], [4.677, 1.736, 8.277], [5.498, 4.262, 9.483], [8.435, 2.931, 7.031], [2.81, 9.047, 9.17], [7.119, 2.39, 11.948], [4.147, 3.694, 10.182], [5.226, 9.091, 12.911], [1.352, 7.004, 6.283], [7.817, 1.752, 6.046], [5.42, 7.312, 5.196], [9.778, 3.491, 6.331], [2.84, 7.098, 10.851], [3.579, 0.453, 5.84], [7.654, 4.57, 16.128], [2.006, 3.444, 6.22], [3.691, 8.384, 10.38], [9.753, 10.49, 5.689], [1.272, 7.04, 7.917], [0.707, 5.726, 10.703], [5.799, 8.831, 5.762], [6.219, 10.306, 12.414], [2.869, 7.014, 5.735], [0.552, 1.596, 12.787], [7.788, 0.97, 8.812], [6.238, 1.427, 8.601], [0.658, 9.84, 6.185], [7.916, 4.365, 10.292], [2.009, 0.063, 5.63], [0.918, 3.217, 10.707], [0.725, 9.852, 7.794], [7.889, 0.474, 10.351], [0.554, 8.285, 10.118], [3.978, 0.544, 7.418], [3.627, 3.347, 6.043], [0.455, 3.171, 12.263], [1.063, 7.658, 12.692], [5.976, 8.555, 7.355], [4.214, 4.76, 5.444], [7.401, 4.099, 7.554], [6.365, 9.708, 18.184], [7.174, 4.919, 12.885], [4.015, 2.104, 9.721], [7.865, 3.862, 11.868], [1.312, 4.508, 9.776], [7.41, 0.786, 11.888], [4.198, 3.96, 11.729], [1.304, 8.569, 8.706], [9.414, 3.664, 12.363], [4.566, 9.791, 5.279], [4.319, 6.324, 5.939], [8.656, 0.442, 12.859], [2.896, 4.516, 9.549], [6.802, 4.455, 22.273], [9.389, 2.701, 23.371], [4.139, 9.704, 23.364], [2.495, 4.557, 17.786], [9.392, 9.701, 23.369], [8.242, 0.955, 23.797], [5.393, 6.202, 21.788], [2.671, 6.204, 21.984], [1.555, 4.454, 22.275], [5.03, 6.172, 19.68], [3.727, 3.136, 16.748], [0.274, 2.675, 19.68], [9.388, 6.2, 23.37], [5.433, 4.457, 23.747], [1.053, 7.965, 20.007], [1.408, 4.443, 20.152], [0.183, 7.956, 23.737], [3.603, 6.43, 17.429], [4.49, 3.48, 14.293], [1.556, 7.955, 22.267], [1.016, 9.622, 17.845], [8.241, 4.454, 23.799], [3.702, 9.471, 17.81], [0.182, 4.45, 23.745], [8.912, 9.291, 18.717], [1.415, 0.887, 20.125], [2.391, 7.94, 18.128], [2.668, 3.073, 14.842], [4.094, 1.095, 19.295], [6.804, 7.949, 22.269], [1.829, 4.619, 15.859], [2.668, 2.706, 21.987], [6.6, 1.075, 20.066], [1.418, 2.768, 18.051], [6.454, 4.476, 20.185], [0.144, 2.696, 21.789], [5.195, 2.767, 19.654], [7.923, 6.2, 21.977], [6.39, 7.945, 20.13], [5.39, 2.712, 21.788], [6.806, 0.954, 22.269], [2.668, 9.705, 21.976], [0.139, 9.846, 19.67], [5.432, 0.956, 23.736], [7.892, 0.617, 18.492], [4.925, 9.684, 19.544], [8.242, 7.947, 23.797], [9.795, 6.882, 14.944], [7.918, 2.706, 21.982], [2.992, 7.958, 23.794], [8.878, 6.57, 18.76], [4.139, 2.706, 23.374], [3.802, 7.86, 19.725], [1.553, 0.954, 22.27], [9.438, 1.076, 19.695], [2.992, 0.953, 23.795], [9.478, 4.187, 19.594], [0.141, 9.705, 21.784], [5.433, 7.955, 23.74], [7.417, 7.866, 18.257], [5.758, 3.661, 15.914], [2.992, 4.458, 23.804], [4.141, 6.205, 23.373], [0.019, 5.983, 19.706], [5.391, 9.7, 21.781], [5.59, 5.666, 15.197], [8.59, 2.346, 17.489], [8.421, 0.15, 16.443], [0.148, 6.2, 21.79], [6.864, 2.084, 15.383], [0.182, 0.949, 23.743], [7.915, 9.702, 21.987], [7.749, 6.184, 14.816], [1.155, 6.163, 18.082], [6.23, 6.22, 18.131], [1.379, 3.979, 13.343], [9.502, 1.986, 14.877], [4.296, 7.352, 15.463], [6.086, 3.045, 17.922], [1.219, 6.15, 14.384], [9.801, 8.764, 16.072], [3.302, 6.406, 13.951], [2.404, 1.121, 15.269], [7.72, 7.844, 16.296], [4.949, 5.372, 13.05], [3.964, 4.419, 19.324], [2.672, 0.938, 17.508], [5.85, 7.614, 13.14], [4.362, 9.339, 14.297], [2.173, 9.515, 14.028], [1.988, 8.098, 15.719], [7.795, 4.496, 18.287]]}, "structure_after_r2SCAN": {"cell_angstrom": [10.5, 10.5, 29.0], "elements": "Si O Si O O Si Si O Si O O O O Si O Si O O O O Si O Si O O Si Si Si O O O O Si O O Si O O O Si O O O Si O Si O O O O O O O Si Si O O O O O O O Si Si Si O Si O O Si O O Hf Hf Hf Hf Hf O O O Hf Hf O Hf Hf O O O O O O Hf O O O O O O Hf Hf O Hf O O O O O O Hf O O O Hf O Hf O Hf Hf O O O O O Hf O Hf O O O O O Hf Hf O Hf Hf O O O O O O O O Tm O O O O Tm O Tm Y O O O Tm O Y O O Y O Y", "tags": "11110010100100000000010111100001010100101010001010110011000111111111001122212222211122112112121211111212111212122212112122121212122112212111212211111111111111111111", "positions_angstrom": [[6.949, 4.746, 9.001], [3.95, 9.218, 11.737], [10.009, 0.861, 13.562], [0.09, 10.009, 14.218], [0.617, 8.298, 5.687], [5.634, 7.336, 8.368], [8.474, 1.88, 15.683], [6.863, 6.361, 8.818], [1.233, 7.193, 11.109], [8.092, 10.269, 7.764], [0.619, 5.64, 5.823], [5.105, 7.961, 9.752], [3.835, 1.949, 5.197], [0.667, 4.243, 6.653], [4.625, 6.351, 7.542], [8.202, 0.136, 6.169], [4.425, 3.103, 7.439], [7.179, 9.641, 5.357], [0.771, 4.534, 8.252], [8.822, 2.155, 8.398], [4.677, 1.736, 8.277], [5.517, 4.262, 9.531], [8.435, 2.931, 7.031], [2.805, 9.054, 9.147], [7.092, 2.366, 11.824], [4.113, 3.689, 10.121], [5.256, 9.051, 12.833], [1.352, 7.004, 6.283], [7.817, 1.752, 6.046], [5.42, 7.312, 5.196], [9.778, 3.491, 6.331], [2.848, 7.093, 10.8], [3.579, 0.453, 5.84], [7.604, 4.599, 15.815], [2.006, 3.444, 6.22], [3.684, 8.392, 10.345], [9.753, 10.49, 5.689], [1.272, 7.04, 7.917], [0.734, 5.709, 10.69], [5.799, 8.831, 5.762], [6.221, 10.286, 12.355], [2.869, 7.014, 5.735], [0.569, 1.517, 12.52], [7.788, 0.97, 8.812], [6.238, 1.427, 8.601], [0.658, 9.84, 6.185], [7.978, 4.338, 10.192], [2.009, 0.063, 5.63], [0.946, 3.189, 10.571], [0.725, 9.852, 7.794], [7.912, 0.422, 10.324], [0.546, 8.284, 10.089], [3.978, 0.544, 7.418], [3.627, 3.347, 6.043], [0.452, 3.115, 12.105], [1.063, 7.682, 12.62], [5.976, 8.555, 7.355], [4.214, 4.76, 5.444], [7.401, 4.099, 7.554], [6.098, 9.737, 17.696], [7.127, 4.894, 12.681], [3.994, 2.096, 9.701], [7.872, 3.811, 11.741], [1.35, 4.52, 9.734], [7.409, 0.77, 11.839], [4.026, 3.93, 11.665], [1.3, 8.571, 8.684], [9.409, 3.599, 12.246], [4.566, 9.791, 5.279], [4.319, 6.324, 5.939], [8.64, 0.461, 12.834], [2.925, 4.558, 9.438], [6.462, 4.427, 21.769], [9.049, 2.674, 22.868], [3.799, 9.676, 22.86], [2.227, 4.46, 17.559], [9.051, 9.673, 22.865], [7.902, 0.927, 23.293], [5.053, 6.175, 21.284], [2.331, 6.176, 21.48], [1.215, 4.427, 21.772], [4.708, 6.185, 19.15], [3.617, 3.032, 16.57], [-0.201, 2.633, 19.092], [9.048, 6.172, 22.867], [5.093, 4.429, 23.244], [0.742, 7.952, 19.545], [1.121, 4.405, 19.592], [-0.157, 7.929, 23.234], [3.443, 6.344, 17.317], [4.486, 3.361, 14.067], [1.216, 7.927, 21.764], [0.725, 9.585, 17.408], [7.901, 4.427, 23.296], [3.454, 9.433, 17.413], [-0.158, 4.422, 23.241], [8.607, 9.325, 18.212], [1.038, 0.894, 19.59], [2.121, 7.92, 17.739], [2.661, 3.0, 14.616], [3.784, 1.057, 18.935], [6.464, 7.922, 21.765], [1.829, 4.572, 15.594], [2.328, 2.679, 21.484], [6.253, 0.974, 19.647], [1.101, 2.719, 17.581], [6.161, 4.451, 19.684], [-0.196, 2.669, 21.286], [4.933, 2.706, 19.169], [7.583, 6.173, 21.474], [6.099, 7.932, 19.631], [5.05, 2.685, 21.284], [6.466, 0.927, 21.766], [2.328, 9.677, 21.472], [-0.21, 9.833, 19.204], [5.092, 0.928, 23.232], [7.539, 0.712, 18.033], [4.665, 9.673, 19.106], [7.902, 7.919, 23.293], [9.708, 6.895, 14.738], [7.578, 2.678, 21.479], [2.652, 7.93, 23.291], [8.648, 6.623, 18.271], [3.799, 2.678, 22.87], [3.512, 7.888, 19.377], [1.213, 0.926, 21.766], [9.028, 1.014, 19.341], [2.652, 0.925, 23.291], [9.17, 4.265, 19.316], [-0.199, 9.678, 21.28], [5.093, 7.927, 23.237], [7.154, 7.905, 17.797], [5.762, 3.581, 15.584], [2.652, 4.43, 23.301], [3.8, 6.177, 22.87], [-0.233, 6.003, 19.221], [5.051, 9.672, 21.277], [5.512, 5.573, 14.937], [8.731, 2.467, 17.231], [8.352, 0.296, 16.102], [-0.192, 6.172, 21.287], [7.062, 2.218, 14.979], [-0.158, 0.922, 23.24], [7.575, 9.674, 21.483], [7.669, 6.22, 14.462], [0.916, 6.144, 17.608], [5.991, 6.236, 17.631], [1.368, 3.921, 13.176], [9.754, 2.014, 14.7], [4.312, 7.267, 15.392], [6.147, 2.708, 17.553], [1.183, 6.142, 14.267], [9.575, 8.81, 15.778], [3.283, 6.45, 13.793], [2.374, 1.04, 14.954], [7.448, 7.927, 15.837], [4.88, 5.412, 12.827], [3.725, 4.342, 18.998], [2.378, 0.895, 17.198], [5.895, 7.57, 12.926], [4.426, 9.24, 14.234], [2.23, 9.421, 13.85], [1.975, 7.972, 15.545], [7.584, 4.568, 17.949]]}, "notes_on_the_results": {"known_limit": "Where our DFT code holds a lanthanide's 4f shell in the core, it uses pslibrary's PAW files with an added f projector. That projector was set by agreement with VASP, so a repeat in VASP isn't wholly independent. "}, "run_times": ["melt and quench of 2 cells with the learned potential PET-MAD, 64 runs (164 atoms): 2,358 to 5,002 s each on 4 vCPUs (AMD EPYC, Intel Xeon).", "r²SCAN relaxation in our DFT code, 128 runs (164 atoms): 153 to 1,364 s each on 16 vCPUs (AMD EPYC, Intel Xeon).", "HSE06 single point in our DFT code, 4 runs (164 atoms): 832 to 1,126 s each on 16 vCPUs (AMD EPYC, Intel Xeon)."]}